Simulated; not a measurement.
{"formula": "NaF", "space_group": "Fm-3m", "property": "the optical frequencies, with the atoms that move in each", "method": {"name": "lattice dynamics at Γ, starting from the crystal as relaxed in optB88-vdW", "program": "VASP 6.6.1", "run_in": "optB88-vdW", "as_run": ["VASP calculated the vibrations at Γ from displacements in optB88-vdW, for the relaxed crystal."], "in_general": "The harmonic frequencies at the zone centre of the primitive cell are calculated in the ground state's own method and magnetic order, for a metal or an insulator. They leave out the longitudinal shift, anharmonicity and the rest of the zone, so they can't show that a crystal is stable. Against 15 or more crystals' measurements, r²SCAN's and HSE06's highest frequency was typically 2 or 3% off, more if soft. Our DFT code gives the force constants, or VASP the forces on displaced atoms, from which our own scripts take them. The scripts impose the crystal's symmetry and the acoustic sum rule, and find the modes."}, "notes": ["VASP calculated the vibrations at Γ from displacements in optB88-vdW, for the relaxed crystal."], "values": {"lowest_optical_vibration_at_Γ_in_cm⁻¹": 254, "highest_vibration_at_Γ_without_the_longitudinal_shift_in_cm⁻¹": 254}, "structure": {"cell": {"a": 4.633}, "sites": [["Na", "4a", 0, 0, 0], ["F", "4b", 0.5, 0.5, 0.5]], "relaxed_in": "optB88-vdW", "starting_structure": "a measured one from the Crystallography Open Database"}, "notes_on_the_results": {"notes": ["Optical vibrations at Γ in cm⁻¹: 254 (×3). Its kinetic energy is 55% F and 45% Na. In a polar crystal these are the transverse frequencies.", "Each element's frequency in cm⁻¹, if one of its atoms moved in every primitive cell, all in step, with the other atoms held, as a root mean square over sites and directions: Na 171 and F 188. That leaves out the forces between an atom and its own copies, the nearest 3.3 Å away, so an atom that moved alone could be far faster. The root mean square of all the frequencies at Γ, with the three acoustic ones as zero, is 180 cm⁻¹."]}, "run_times": {"this_calculation": ["VASP, optB88-vdW forces in one displaced cell for Γ phonons, 2 runs (2 atoms, 7×7×7 k-mesh): 16 to 28 s each on 16 vCPUs (AMD EPYC)."]}}